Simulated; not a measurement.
{"formula": "K7O2Br3", "space_group": "I4/mmm", "property": "effective masses", "method": {"name": "r²SCAN+rVV10 without spin–orbit coupling or phonons, as the bare bands' conductivity masses, averaged over each edge's carriers at 300 K", "program": "The DFT code and BoltzTraP2 26.3.1"}, "notes": ["A carrier's mass is the harmonic mean over directions.", "The distance to the next band is the least at one k-point, among the states within 0.1 eV of the edge.", "Values are capped at 50 mₑ. A heavier mass is only rough, and the interpolation's noise can make it far too light.", "The remaining notes are on the crystal's structure and ground state.", "The gap in r²SCAN+rVV10 is typically 20 to 30% too narrow, by our tests."], "caution": "Some of these results are doubtful; see the notes after them.", "structure": {"cell": {"a": 5.123, "c": 26.571}, "sites": [["K", "2a", 0, 0, 0], ["K", "4e", 0, 0, 0.1926], ["K", "8g", 0, 0.5, 0.0956], ["O", "4e", 0, 0, 0.0979], ["Br", "2b", 0, 0, 0.5], ["Br", "4e", 0, 0, 0.3166]], "relaxed_in": "r²SCAN+rVV10", "starting_structure": "a calculated one, made by putting other elements into a structure from the Materials Project or the Crystallography Open Database and relaxing it with the learned potential PET-OMat"}, "values": {"electron_mass_mₑ": 0.42, "electron_masses_by_direction_mₑ": {"in the ab plane": 0.41, "along c": 0.47}, "electron_density_of_states_mass_mₑ": 0.41, "effective_density_of_conduction_states_at_300_K_per_cm3": 6.7e+18, "conduction_bottom_at": "Γ", "distance_to_the_next_conduction_band_eV": 0.8, "hole_mass_mₑ": 1.9, "hole_masses_by_direction_mₑ": {"in the ab plane": 1.3, "along c": "over 50"}, "hole_density_of_states_mass_mₑ": 5.3, "effective_density_of_valence_states_at_300_K_per_cm3": 3.1e+20, "valence_top_at": "Γ", "distance_to_the_next_valence_band_eV": 0.0}, "ground_state": {"method": "r²SCAN+rVV10", "program": "dft", "energy_above_hull_meV_per_atom": 1, "magnetic_order": "none"}, "notes_on_the_results": {"notes": ["Holes, whose edge lies at Γ: 1.27 mₑ in the ab plane and 210 along c, with a harmonic mean of 1.90. Their density-of-states mass, with all bands and valleys, is 5.29 mₑ. Two bands meet at the edge, to within 5 meV.", "The gap of these bands, 1.30 eV, is well under HSE06's with spin–orbit coupling, 2.20, so their edges may be other states than the real ones, or have other shapes."], "on_the_method": {"known_error": "These bands' gap is far from HSE06's, which our tests don't cover, and a light band's mass can then be off by a factor of two or more."}}, "run_times": {"this_property": ["r²SCAN+rVV10 single point with band energies, 2 runs (12 atoms, 25 k-points): 8 s (bands at 22 k-points) and 11 s (bands at 1 k-point) on 4 vCPUs (Intel Xeon).", "r²SCAN+rVV10 single point with band energies, 5 runs (12 atoms, 25 k-points): from 6 s (bands at 245 k-points) to 14 s (bands at 320 k-points) on 16 vCPUs, summing to 52 s.", "BoltzTraP2, band interpolation and Boltzmann transport (12 atoms, 6 bands, 474 irreducible k-points): 9 s on 4 vCPUs (Intel Xeon).", "Together these used 16 vCPU-minutes."]}}